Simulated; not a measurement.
{"formula": "Ba6AgZn2", "space_group": "Immm", "property": "electric field gradients and quadrupole couplings", "method": {"name": "r²SCAN", "program": "dft", "known_error": "In our tests on 74 crystals, none a known magnet or with a U, 83 quadrupole couplings lay typically 10% from the measured ones, but small ones can be far off, and in four salts with nearly degenerate d orbitals Fe's Mössbauer splittings were mostly 1.6 to 3 times too large."}, "notes": ["The gradients are for atoms at rest. Vzz is the tensor's principal value of largest size. A coupling is the size of eQVzz/h, for the isotope's tabulated quadrupole moment Q (Stone, IAEA, INDC(NDS)-0833, 2021). A site's number counts its element's sites in the structure's order.", "The gradients are those of the magnetic state, whose order, uneven filling of the orbitals or slight distortion can give a site a gradient or an asymmetry that the structure's symmetry forbids. Where it makes a site's atoms differ, the largest is given. An NQR line leaves out the hyperfine field of that order, which would split it.", "The remaining notes are on the crystal's structure and ground state.", "r²SCAN can give a metal moments that are too large, or that the real one lacks, and can choose the wrong order."], "caution": "Some of these results are doubtful; see the notes after them.", "values": {"sites": {"Ba1": {"Vzz_1e21_V_per_m2": -4.22, "asymmetry": 0.91, "isotope": "137Ba", "quadrupole_coupling_size_MHz": 24.1, "highest_NQR_line_MHz": 13.6}, "Ba2": {"Vzz_1e21_V_per_m2": -8.74, "asymmetry": 0.06, "isotope": "137Ba", "quadrupole_coupling_size_MHz": 49.9, "highest_NQR_line_MHz": 24.9}, "Ba3": {"Vzz_1e21_V_per_m2": 2.24, "asymmetry": 0.51, "isotope": "137Ba", "quadrupole_coupling_size_MHz": 12.8, "highest_NQR_line_MHz": 6.67}, "Ag1": {"Vzz_1e21_V_per_m2": 2.52, "asymmetry": 0.74}, "Ag2": {"Vzz_1e21_V_per_m2": -10.7, "asymmetry": 0.76}, "Zn1": {"Vzz_1e21_V_per_m2": 0.24, "asymmetry": 0.4, "Vzz_axis": "along a", "isotope": "67Zn", "quadrupole_coupling_size_MHz": 0.717, "highest_NQR_line_MHz": 0.209}, "Zn2": {"Vzz_1e21_V_per_m2": 2.02, "asymmetry": 0.08, "Vzz_axis": "along c", "isotope": "67Zn", "quadrupole_coupling_size_MHz": 5.97, "highest_NQR_line_MHz": 1.79}}}, "structure": {"cell": {"a": 11.5, "b": 11.688, "c": 11.748}, "sites": [["Ba", "8l", 0, 0.2575, 0.1763], ["Ba", "8m", 0.2607, 0, 0.1688], ["Ba", "8n", 0.3205, 0.333, 0], ["Ag", "2a", 0, 0, 0], ["Ag", "2d", 0.5, 0, 0.5], ["Zn", "4h", 0, 0.3952, 0.5], ["Zn", "4i", 0, 0, 0.331]], "relaxed_in": "r²SCAN", "starting_structure": "a calculated one from the Alexandria database"}, "ground_state": {"method": "r²SCAN", "program": "dft", "energy_above_hull_meV_per_atom": 50, "magnetic_order": "ferrimagnetic"}, "notes_on_the_results": {"notes": ["At Zn1, a coarser mesh of k-points changes the gradient by 18%.", "At Ba1, Ba2, Ba3, Ag1 and Ag2, a coarser mesh of k-points may change the gradient by up to a quarter, or by 0.04 × 10²¹ V/m² where it is small.", "Where the asymmetry is near 1, Vzz's sign and axis say little."]}, "run_times": {"this_property": ["r²SCAN single point with electric field gradients, with its SCF unconverged, 2 runs (18 atoms, 256 k-points, spin-polarised): 8.3 to 20 min each on 16 vCPUs (Intel Xeon).", "r²SCAN single point with electric field gradients (18 atoms, 256 k-points, spin-polarised): 10 min on 32 vCPUs (Intel Xeon).", "r²SCAN single point with electric field gradients, 2 runs (18 atoms, 108 k-points, spin-polarised): 9.2 to 11 min each on 16 vCPUs (Intel Xeon).", "Together these used 18 vCPU-hours."]}}